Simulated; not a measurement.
{"material": "MoTe₂ on phosphorene", "family": "stacked monolayers of unlike semiconductors", "design": {"first": "phosphorene", "second": "MoTe2"}, "what": "The band offsets of one monolayer on another. The barrier for an electron is the second sheet's conduction edge less the first's, and for a hole the first's valence edge less the second's. Where a sheet's two faces are of different elements, the one named last faces the other sheet. A polar sheet's free structure may be given either way up. No sheet's stability was tested. Structures are Cartesian, in Å.", "method": "Each free sheet is relaxed in r²SCAN+rVV10 within its structure type, after a rough relaxation in PBEsol. Its band edges against the vacuum are HSE06's, with r²SCAN's shift by spin–orbit coupling. A slightly strained common cell, relaxed in r²SCAN+rVV10, adds the dipole that joining makes. It stands for a twisted or incommensurate stack, on which the spacing and binding depend. The sheets' mixing of states and screening of each other are left out, as are excitons, and an alloy is one ordered cell. All is in VASP, without spin polarisation.", "check_against_measurements": {"summary": "No barrier for electrons was scored against a measurement in this family. Five between dichalcogenides of Mo, W or Pt were missed by 0.07 eV on average (Baranowski 2017, Li 2021, Catanzaro 2023, Zhao 2024, Zhang 2025). The one that was found for another sheet, from MoS₂ into BN, is converted from two measurements for holes that disagree (Xing 2020, Huberich 2026), and the calculation is 1.3 eV under their mean. The barrier for holes failed its check, mostly through doubtful measurements that it missed by up to 2.8 eV, as from WSe₂ into SnS₂ (Zribi 2019). It was 0.4 to 0.5 eV too small into BN from three dichalcogenides (Ulstrup 2019, Sushko 2020, Magorrian 2022), and 0.4 too large from MoSe₂ into PbI₂ (Xiao 2020). From WS₂ into GaS it is 0.97 eV, against 0.58 for stoichiometric GaS and 0.92 for a sulphur-poor film (Lu 2021). The least change below is a guess from those misses. No binding energy was checked.", "properties": {"barrier for electrons": {"bar": "unchecked", "least_change_taken_as_resolved": "0.6 eV"}}, "failed": {"barrier for holes": "an error in a change of 1.12 eV, against a bar of 0.35 and 1.07 for predicting no change, mostly through three doubtful measurements among nine"}}, "caution": "Some of these results are doubtful; see the notes after them.", "first": {"name": "phosphorene", "formula": "P", "structure_type": "puckered, like black phosphorus", "edges_against_the_facing_vacuum_eV": {"r2SCAN": {"valence": -5.189, "conduction": -4.121}, "HSE06": {"valence": -5.442, "conduction": -3.887}, "HSE06_with_spin_orbit_shift": {"valence": -5.441, "conduction": -3.887}}, "edges_in_this_cell's_zone": ["0.09 Å⁻¹ from Γ", "Γ"], "gap_eV": 1.554, "least_direct_gap_eV": 1.555, "vacuum_rise_from_far_to_facing_side_eV": 0.0, "before_relaxing": {"symbols": ["P", "P", "P", "P"], "cell": [[3.2956, 0.0, 0.0], [0.0, 4.5368, 0.0], [0.0, 0.0, 16.0972]], "positions": [[0.0, 0.362944, 9.0972], [1.6478, 1.905456, 9.0972], [1.6478, 2.631344, 7.0], [0.0, -0.362944, 7.0]]}, "relaxed": {"symbols": ["P", "P", "P", "P"], "cell": [[3.280529, 0.0, 0.0], [0.0, 4.582374, 0.0], [0.0, 0.0, 16.082284]], "positions": [[0.0, 0.414175, 9.082284], [1.640265, 1.877012, 9.082284], [1.640265, 2.705361, 7.0], [0.0, 4.168199, 7.0]]}}, "second": {"name": "MoTe2", "formula": "MoTe2", "structure_type": "trigonal prisms, like MoS₂", "edges_against_the_facing_vacuum_eV": {"r2SCAN": {"valence": -5.036, "conduction": -3.867}, "HSE06": {"valence": -5.216, "conduction": -3.713}, "HSE06_with_spin_orbit_shift": {"valence": -5.084, "conduction": -3.716}}, "edges_in_this_cell's_zone": ["K", "K"], "gap_eV": 1.367, "least_direct_gap_eV": 1.367, "vacuum_rise_from_far_to_facing_side_eV": 0.0, "before_relaxing": {"symbols": ["Te", "Mo", "Te"], "cell": [[3.5894, 0.0, 0.0], [-1.7947, 3.108512, 0.0], [0.0, 0.0, 17.58497]], "positions": [[0.0, 2.072341, 7.0], [0.0, 0.0, 8.792485], [0.0, 2.072341, 10.58497]]}, "relaxed": {"symbols": ["Te", "Mo", "Te"], "cell": [[3.542262, 0.0, 0.0], [-1.771131, 3.067689, 0.0], [0.0, 0.0, 17.591053]], "positions": [[-0.0, 2.045126, 7.0], [-0.0, 0.0, 8.795526], [-0.0, 2.045126, 10.591053]]}}, "alignment": "type II, with electrons in phosphorene and holes in MoTe₂, 1.32 eV apart", "barriers_from_first_into_second_eV": {"electron": 0.047, "hole": -0.234}, "stack": {"principal_strains": [[0.0114, -0.0052], [0.0052, -0.011]], "spacing_A": 3.64, "rigid_binding_meV_per_A2": 18.92, "rise_of_second_sheet_by_the_dipole_eV": -0.124, "before_relaxing": {"symbols": ["P", "P", "P", "P", "P", "P", "P", "P", "P", "P", "P", "P", "P", "P", "P", "P", "P", "P", "P", "P", "P", "P", "P", "P", "P", "P", "P", "P", "P", "P", "P", "P", "P", "P", "P", "P", "P", "P", "P", "P", "Te", "Mo", "Te", "Te", "Mo", "Te", "Te", "Mo", "Te", "Te", "Mo", "Te", "Te", "Mo", "Te", "Te", "Mo", "Te", "Te", "Mo", "Te", "Te", "Mo", "Te", "Te", "Mo", "Te", "Te", "Mo", "Te", "Te", "Mo", "Te", "Te", "Mo", "Te", "Te", "Mo", "Te", "Te", "Mo", "Te"], "cell": [[9.268925, 0.0, 0.0], [0.0, 16.317886, 0.0], [0.0, 0.0, 23.174337]], "positions": [[0.418883, 13.054309, 9.082284], [1.898348, 11.42252, 9.082284], [2.736113, 11.42252, 7.0], [4.21558, 13.054309, 7.0], [5.053346, 13.054309, 9.082284], [6.532811, 11.42252, 9.082284], [7.370576, 11.42252, 7.0], [8.850042, 13.054309, 7.0], [0.418883, 9.790732, 9.082284], [1.898348, 8.158942, 9.082284], [2.736113, 8.158942, 7.0], [4.21558, 9.790732, 7.0], [5.053346, 9.790732, 9.082284], [6.532811, 8.158942, 9.082284], [7.370576, 8.158942, 7.0], [8.850042, 9.790732, 7.0], [0.418883, 6.527154, 9.082284], [1.898348, 4.895365, 9.082284], [2.736113, 4.895365, 7.0], [4.21558, 6.527154, 7.0], [5.053346, 6.527154, 9.082284], [6.532811, 4.895365, 9.082284], [7.370576, 4.895365, 7.0], [8.850042, 6.527154, 7.0], [0.418883, 3.263577, 9.082284], [1.898348, 1.631788, 9.082284], [2.736113, 1.631788, 7.0], [4.21558, 3.263577, 7.0], [5.053346, 3.263577, 9.082284], [6.532811, 1.631788, 9.082284], [7.370576, 1.631788, 7.0], [8.850042, 3.263577, 7.0], [0.418883, 0.0, 9.082284], [1.898348, 14.686097, 9.082284], [2.736113, 14.686097, 7.0], [4.21558, 0.0, 7.0], [5.053346, 0.0, 9.082284], [6.532811, 14.686097, 9.082284], [7.370576, 14.686097, 7.0], [8.850042, 0.0, 7.0], [6.268595, 12.214154, 16.174337], [6.930661, 14.156759, 14.378811], [6.268595, 12.214154, 12.583284], [6.930661, 8.717464, 16.174337], [7.592727, 10.66007, 14.378811], [6.930661, 8.717464, 12.583284], [7.592727, 5.220774, 16.174337], [8.254793, 7.16338, 14.378811], [7.592727, 5.220774, 12.583284], [8.254793, 1.724084, 16.174337], [8.916859, 3.66669, 14.378811], [8.254793, 1.724084, 12.583284], [2.958264, 13.379717, 16.174337], [3.620331, 15.322323, 14.378811], [2.958264, 13.379717, 12.583284], [3.620331, 9.883027, 16.174337], [4.282397, 11.825633, 14.378811], [3.620331, 9.883027, 12.583284], [4.282397, 6.386338, 16.174337], [4.944463, 8.328943, 14.378811], [4.282397, 6.386338, 12.583284], [4.944463, 2.889648, 16.174337], [5.606529, 4.832253, 14.378811], [4.944463, 2.889648, 12.583284], [5.606529, 15.710844, 16.174337], [6.268595, 1.335563, 14.378811], [5.606529, 15.710844, 12.583284], [0.31, 11.048591, 16.174337], [0.972066, 12.991196, 14.378811], [0.31, 11.048591, 12.583284], [0.972066, 7.551901, 16.174337], [1.634132, 9.494506, 14.378811], [0.972066, 7.551901, 12.583284], [1.634132, 4.055211, 16.174337], [2.296198, 5.997816, 14.378811], [1.634132, 4.055211, 12.583284], [2.296198, 0.558521, 16.174337], [2.958264, 2.501127, 14.378811], [2.296198, 0.558521, 12.583284], [8.916859, 14.54528, 16.174337], [0.31, 0.17, 14.378811], [8.916859, 14.54528, 12.583284]]}, "relaxed": {"symbols": ["P", "P", "P", "P", "P", "P", "P", "P", "P", "P", "P", "P", "P", "P", "P", "P", "P", "P", "P", "P", "P", "P", "P", "P", "P", "P", "P", "P", "P", "P", "P", "P", "P", "P", "P", "P", "P", "P", "P", "P", "Te", "Mo", "Te", "Te", "Mo", "Te", "Te", "Mo", "Te", "Te", "Mo", "Te", "Te", "Mo", "Te", "Te", "Mo", "Te", "Te", "Mo", "Te", "Te", "Mo", "Te", "Te", "Mo", "Te", "Te", "Mo", "Te", "Te", "Mo", "Te", "Te", "Mo", "Te", "Te", "Mo", "Te", "Te", "Mo", "Te"], "cell": [[9.268925, 0.0, 0.0], [0.0, 16.317886, 0.0], [0.0, 0.0, 23.343912]], "positions": [[0.420767, 13.052955, 9.112347], [1.89654, 11.419442, 9.111917], [2.741105, 11.420527, 7.026241], [4.210332, 13.053382, 7.028264], [5.057474, 13.049957, 9.112511], [6.540132, 11.416923, 9.099321], [7.376776, 11.421882, 7.015405], [8.845517, 13.054487, 7.026559], [0.418954, 9.784307, 9.107498], [1.901071, 8.158021, 9.106371], [2.739543, 8.158198, 7.018117], [4.208825, 9.789044, 7.021253], [5.064895, 9.784697, 9.10159], [6.537033, 8.150088, 9.081486], [7.379754, 8.158909, 7.004592], [8.847961, 9.790456, 7.018833], [0.418355, 6.525398, 9.106052], [1.902973, 4.900917, 9.101153], [2.738644, 4.895292, 7.011623], [4.206379, 6.526467, 7.003404], [5.055533, 6.527717, 9.07947], [6.523346, 4.893258, 9.08823], [7.380084, 4.896695, 7.01273], [8.849006, 6.527432, 7.018026], [0.420848, 3.269068, 9.110643], [1.899615, 1.639744, 9.104232], [2.738806, 1.631765, 7.015791], [4.207243, 3.263788, 7.0], [5.044241, 3.268898, 9.079739], [6.520121, 1.635451, 9.109485], [7.37655, 1.633792, 7.029552], [8.847489, 3.264978, 7.025718], [0.422894, 0.006168, 9.114452], [1.895997, 14.688437, 9.110721], [2.740914, 14.6853, 7.024403], [4.20937, 0.000584, 7.015719], [5.045717, 0.001725, 9.10177], [6.531009, 14.686786, 9.114187], [7.375224, 14.686671, 7.029799], [8.844949, 0.001479, 7.030342], [6.269128, 12.216137, 16.342717], [6.931254, 14.155603, 14.544857], [6.267512, 12.219823, 12.750141], [6.930962, 8.720327, 16.342361], [7.588723, 10.661397, 14.544398], [6.931795, 8.725304, 12.747692], [7.595093, 5.222575, 16.343564], [8.249156, 7.161402, 14.544327], [7.600996, 5.223754, 12.739975], [8.25796, 1.724344, 16.343912], [8.910671, 3.661067, 14.544044], [8.261213, 1.72435, 12.732701], [2.959895, 13.380898, 16.342146], [3.615047, 15.315475, 14.54128], [2.95982, 13.378649, 12.733579], [3.620893, 9.884784, 16.342016], [4.273334, 11.822645, 14.541306], [3.616245, 9.884932, 12.734817], [4.284761, 6.387695, 16.341193], [4.936427, 8.328835, 14.54099], [4.280997, 6.385284, 12.743495], [4.947329, 2.890942, 16.340786], [5.605851, 4.831223, 14.541879], [4.951104, 2.885801, 12.750428], [5.609024, 15.712086, 16.341647], [6.271493, 1.332544, 14.543964], [5.613374, 15.710051, 12.750873], [0.312436, 11.052681, 16.341778], [0.96902, 12.992775, 14.539967], [0.310285, 11.056462, 12.742684], [0.974234, 7.554353, 16.342056], [1.629624, 9.495292, 14.542146], [0.971726, 7.554781, 12.750243], [1.636286, 4.054068, 16.342767], [2.290866, 5.992915, 14.544123], [1.632151, 4.050215, 12.749351], [2.298345, 0.557402, 16.34186], [2.953366, 2.493291, 14.54296], [2.296883, 0.552601, 12.741495], [8.920992, 14.547026, 16.342864], [0.304909, 0.167031, 14.541309], [8.919375, 14.549396, 12.734185]]}}, "notes_on_the_results": {"warnings": ["One barrier is too near zero for this method to settle the type of alignment."]}, "run_times": ["r²SCAN+rVV10 relaxation of a free sheet in VASP, on 10×7 k-points (4 atoms): 327 s on 16 vCPUs (Intel Xeon).", "r²SCAN and HSE06 bands of a free sheet in VASP, on 14×10 k-points (4 atoms): 232 s on 16 vCPUs (AMD EPYC).", "r²SCAN bands of a free sheet with spin–orbit coupling in VASP, on 42×30 k-points (4 atoms): 852 s on 16 vCPUs (AMD EPYC).", "r²SCAN+rVV10 relaxation of a free sheet in VASP, on 9×9 k-points (3 atoms): 271 s on 16 vCPUs (Intel Xeon).", "r²SCAN and HSE06 bands of a free sheet in VASP, on 18×18 k-points (3 atoms): 262 s on 16 vCPUs (Intel Xeon).", "r²SCAN bands of a free sheet with spin–orbit coupling in VASP, on 36×36 k-points (3 atoms): 440 s on 16 vCPUs (Intel Xeon).", "r²SCAN+rVV10 search for the stack's spacing in VASP, on 3×2 k-points (82 atoms): 1,976 s on 60 vCPUs (Intel Xeon).", "r²SCAN+rVV10 relaxation of the stack in VASP, on 3×2 k-points (82 atoms): 3,108 s on 60 vCPUs (AMD EPYC).", "r²SCAN+rVV10 energy and dipole of the stack in VASP, on 3×2 k-points (82 atoms): 817 s on 60 vCPUs (AMD EPYC).", "r²SCAN+rVV10 energy and dipole of the stack's lower sheet in VASP, on 3×2 k-points (40 atoms): 661 s on 60 vCPUs (AMD EPYC).", "r²SCAN+rVV10 energy and dipole of the stack's upper sheet in VASP, on 3×2 k-points (42 atoms): 1,085 s on 60 vCPUs (AMD EPYC)."]}